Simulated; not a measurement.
{"formula": "TmNi2Si2", "space_group": "I4/mmm", "property": "optical response and colour of a metal", "method": {"name": "r²SCAN", "program": "our DFT code", "known_error": "In our tests on 21 metals, its reflectance near 633 nm missed the measured one by 4 percentage points in the median, but by 19 to 28 in copper, TiN and AuAl₂, and in an earlier test by 38 in VN."}, "notes": ["The spectrum is that of independent particles, without local fields or spin–orbit coupling. The free electrons' damping isn't calculated, but taken as 0.1 eV. The transitions between bands are smeared by 0.1 eV, and their lifetimes, which would smooth peaks and dips, are left out.", "A reflectance is a flat surface's at normal incidence, and the colour is that of its mirror reflection in daylight. They and ε are means over polarisations. The film is free-standing and has that mean ε, and the sunlight is AM1.5G. The sphere is far smaller than the wavelength, and a value for a range is a mean over photon energy. The dip is the lowest clear local minimum from 390 to 750 nm, and its place is only rough.", "The 4f electrons of Tm are held in the core, so every transition from or to them is missing.", "The lowest plasmon is taken as the first energy at which ε₁ rises through zero with an ε₂ under 2, or under 5 if that zero is sharp. The strongest peak of energy loss can lie far higher. Over 8 eV ε₁ often grazes zero, so the plasmon can be many eV wide, and another zero could have counted. Its energy hasn't been tested against measurement.", "The remaining notes are on the crystal's structure and ground state.", "Tm is calculated as trivalent, with its 4f electrons held in the core, so their moment and levels are left out. Its PAW file is pslibrary's, regenerated with an added f projector that was set by agreement with VASP."], "structure": {"cell": {"a": 3.908, "c": 9.439}, "sites": [["Tm", "2a", 0, 0, 0], ["Ni", "4d", 0, 0.5, 0.25], ["Si", "4e", 0, 0, 0.3736]], "relaxed_in": "r²SCAN", "starting_structure": "a calculated one from the Materials Project"}, "values": {"unscreened_plasma_energy_of_free_electrons_eV": 5.17, "least_unscreened_plasma_energy_over_polarisations_eV": 4.65, "polarisation_of_plasmon_and_onset": "along c", "lowest_plasmon_eV": 17.3, "interband_onset_eV": null, "reflectance_percent": {"450 nm": 38, "550 nm": 42, "633 nm": 50, "650 nm": 53}, "permittivity_at_633_nm": {"ε1": -2.2, "ε2": 9.8}, "dip_in_reflectance": {"wavelength_nm": 480, "reflectance_percent": 36}, "interband_ε2": {"0.5 eV": 51, "0.75 eV": 44, "1 eV": 26, "1.25 eV": 16, "1.5 eV": 13, "2 eV": 9.6, "3 eV": 9.9, "5 eV": 7.8}, "plasmonic_quality_−ε1/ε2_at_633_nm": 0.22, "colour_CIELAB": {"L*": 71, "a*": 6, "b*": 6, "C*": 9}, "sunlight_absorbed_by_an_opaque_piece_percent": 41, "daylight_through_a_10_nm_film_percent": 42, "width_of_hyperbolic_range_eV": 0.0, "absorption_of_a_small_sphere_in_water_um2_per_um3": {"400 to 700 nm": 22, "700 to 1350 nm": 6.6}, "mean_interband_ε2_from_800_to_2500_nm": 29}, "ground_state": {"method": "r²SCAN", "program": "our DFT code", "energy_above_hull_meV_per_atom": 0, "magnetic_order_without_4f_moments": "none"}, "notes_on_the_results": {"notes": ["The free electrons' plasma energy is 5.17 eV (4.6 across c and 6.1 along c). The plasmon is given for light polarised along c, where the crystal conducts best. That polarisation's ε₁ first rises through zero at 2.32 eV, but with an ε₂ of 5.5 that is too damped to count as a plasmon. The lowest zero that is sharp, or has little loss, is the plasmon at 17.30 eV.", "For light polarised along c, the ε₂ of the transitions between bands is already over 1 at 0.3 eV, the lowest energy that is looked at, so no onset is given. A clear window, in which it stays under 1 just above the plasmon, is looked for only where the plasmon lies under 5 eV.", "At 633 nm, by axis, ε is −0.69 + 12i across c and −5.1 + 5.9i along c. Depending on the polarisation, it reflects 46% across c and 58% along c, a contrast of 12 points.", "Between 0.5 and 5 eV, a small sphere of it in water absorbs with its most prominent peak at 2.15 eV, where its cross-section for each volume is 24 μm² per μm³ and ε is −2.1 + 5.8i for the polarisation that absorbs most. By 5 eV that cross-section has risen further, to 49. The sphere's plasmon needs ε₁ near −3.5 and a small ε₂.", "From 2.11 eV to 2.32 eV, ε₁ is negative for one polarisation and positive for another, and that is the widest of several such stretches. But to count as hyperbolic it has to be larger in size than ε₂ in both, and no such range is 0.05 eV wide. Within that stretch it comes nearest at 2.30 eV, where ε is 0.38 + 11i across c and −0.29 + 5.6i along c."]}, "run_times": {"this_property": ["Our DFT code, r²SCAN single point with independent-particle optics (5 atoms, 864 k-points, 38 empty bands): 3.8 min on 4 vCPUs (AMD EPYC)."]}}